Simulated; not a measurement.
{"formula": "MnAu8", "space_group": "I4/mmm", "property": "relaxed structure and formation energy", "method": {"name": "r²SCAN", "program": "dft", "known_error": "On magnetic metals in our tests, it missed measured formation enthalpies by 0.08 eV per atom and volumes by 2% on average. Its competing phases and elements may have used any of our builds. Put on one zero, their energies agreed within 0.13 meV per atom in nine of ten, but about one magnetic run in fifty ended in another state."}, "notes": ["A learned potential took the relaxation's first steps, and DFT finished it. No distortion of lower symmetry was looked for, except any that an order of spins or orbitals brings, so the crystal may be unstable against one.", "The values with spin–orbit coupling rest on a further run, with no atom moved and the spins started along c. All the others leave it out.", "The hull is built from a list of measured and predicted phases of these elements, in the same method. Most of those were relaxed by a learned potential and then loosely by DFT, which in a few left the potential's cell as it was.", "In our tests the cohesive energies of 22 transition metals missed by 0.4 eV per atom on average, and a compound carries its elements' errors in proportion.", "The states at the Fermi level are averaged over about 0.1 eV.", "A label such as Au1 counts that element's sites, in the structure's order.", "The formation energy is relative to antiferromagnetic δ-Mn (lower in r²SCAN than its usual form) and fcc Au.", "Our list of phases has no other structure of this formula, so none was compared.", "r²SCAN can give a metal moments that are too large, or that the real one lacks, and can choose the wrong order."], "structure": {"cell": {"a": 8.718, "c": 4.103}, "sites": [["Mn", "2a", 0, 0, 0], ["Au", "8h", 0.3371, 0.3371, 0], ["Au", "8i", 0.3298, 0, 0]], "relaxed_in": "r²SCAN", "before_relaxation": {"source": "a calculated one, made by putting other elements into a structure from the Materials Project or the Crystallography Open Database and relaxing it with the learned potential PET-OMat", "space_group": "I4/mmm", "cell": {"a": 8.787, "c": 4.115}, "sites": [["Mn", "2a", 0, 0, 0], ["Au", "8h", 0.3375, 0.3375, 0], ["Au", "8i", 0.3297, 0, 0]]}}, "values": {"formation_energy_eV_per_atom": -0.1, "energy_above_hull_meV_per_atom": 11, "cohesive_energy_eV_per_atom": 3.5, "band_gap_eV": 0.0, "states_at_fermi_level_per_eV_per_atom": 0.33, "unenhanced_sommerfeld_coefficient_mJ_per_K2_per_mol_of_atoms": 0.79, "density_g_per_cm3": 17.37, "volume_Å3_per_atom": 17.32, "magnetic_order": "antiferromagnetic", "kind_of_order_is_decided_in_this_method": true, "net_moment_μB_per_formula_unit": 0.0, "formation_energy_with_spin_orbit_eV_per_atom": -0.103, "band_gap_with_spin_orbit_eV": 0.0, "states_at_fermi_level_with_spin_orbit_per_eV_per_atom": 0.35, "dimensions_of_bonding": 3, "is_polar": false, "nearest_neighbours_Å": {"Au–Au": 2.84, "Mn–Au": 2.87}, "neighbours": {"Mn": "12 Au (8 at 2.87 and 4 at 2.88 Å) [cuboctahedron]", "Au1": "10 Au at 2.84 to 2.97 Å and 2 Mn at 2.87 Å [cuboctahedron]", "Au2": "1 Mn at 2.88 Å and 11 Au at 2.89 to 2.97 Å [cuboctahedron]"}, "lowest_mixture_of_other_formulas": [{"formula": "MnAu4", "space_group": "I4/m", "share_of_atoms": 0.556, "formation_energy_eV_per_atom": -0.199, "structure_is_from": "the Materials Project"}, {"formula": "Au", "share_of_atoms": 0.444}], "energy_above_that_mixture_meV_per_atom": 11}, "notes_on_the_results": {"notes": ["The relaxed crystal is itself among the listed phases, one from Alexandria."]}, "run_times": {"relaxation_and_ground_state": ["The learned potential PET-OMat, first guess at the structure, which DFT may not use (9 atoms): 7 s on 4 vCPUs (Intel Xeon).", "r²SCAN single point, 4 runs (spin-polarised): from 7 s (9 atoms, 81 k-points) to 31 s (9 atoms, 648 k-points) on 4 vCPUs, summing to 82 s.", "r²SCAN single point, 4 runs (18 atoms, spin-polarised): from 12 s (96 k-points, light settings) to 26 s (288 k-points) on 16 vCPUs (AMD EPYC), summing to 69 s.", "r²SCAN relaxation (9 atoms, 320 k-points, spin-polarised, 5 steps): 3 s on one H100 GPU.", "r²SCAN relaxation (18 atoms, 288 k-points, spin-polarised, 6 steps): 31 s on 16 vCPUs (AMD EPYC).", "r²SCAN single point (18 atoms, 288 k-points, spin-polarised): 3.4 min on 16 vCPUs (AMD EPYC).", "r²SCAN relaxation (18 atoms, 288 k-points, spin-polarised, 6 steps): 3.7 min on one H100 GPU.", "r²SCAN single point with band energies (18 atoms, 288 k-points, bands at 124 k-points, spin-polarised): 4 s on one H100 GPU.", "r²SCAN single point with density of states (18 atoms, 96 k-points, 768-point k-mesh for the density of states, spin-polarised): 3.1 min on 4 vCPUs (Intel Xeon 6975P-C).", "r²SCAN+SOC single point with density of states (18 atoms, 96 k-points, 768-point k-mesh for the density of states): 2.5 min on 16 vCPUs (Intel Xeon 6975P-C).", "Together these used 2.3 vCPU-hours and 3.9 min of an H100."]}}